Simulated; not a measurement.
{"formula": "Tl3Cd2MnF9", "space_group": "P-3m1", "property": "Bader charges", "method": {"name": "r²SCAN+U (U = 1.7 eV on Mn), with Bader's analysis of the density", "program": "our DFT code", "known_error": "In our tests on over 100 crystals, our DFT code's and VASP's mean charges of an element differed by 0.01 e in the median, and by about 0.3 e at most, in perchlorates, where our DFT code's match a calculation with all the electrons."}, "notes": ["A Bader charge is not an oxidation state: in a salt it's usually smaller, and in an alloy it also counts how the atoms share the space.", "Our own script averages the atoms' charges, and gives any maximum of the density on a bond between two like atoms of a non-metal or metalloid to those atoms.", "The values leave out spin–orbit coupling.", "The remaining notes are on the crystal's structure and ground state.", "In our tests on five chlorides and bromides, the gap in r²SCAN with a U was up to 1.5 eV too narrow. We have tested no fluoride, whose gap may be several eV too narrow.", "With spin–orbit coupling a gap in r²SCAN+U is usually too narrow, so it needn't be nearer the real one than the gap without.", "r²SCAN+U can choose the wrong magnetic order, or give one to a crystal that really has none."], "caution": "The crystal's structure or ground state is in some doubt; see the notes after the results.", "structure": {"cell": {"a": 6.153, "c": 7.534}, "sites": [["Tl", "1a", 0, 0, 0], ["Tl", "2d", "1/3", "2/3", 0.3301], ["Cd", "2d", "1/3", "2/3", 0.8254], ["Mn", "1b", 0, 0, 0.5], ["F", "3e", 0.5, 0, 0], ["F", "6i", 0.1615, 0.8385, 0.6605]], "relaxed_in": "r²SCAN+U (U = 1.7 eV on Mn)", "starting_structure": "a calculated one from the Alexandria database"}, "values": {"mean_charges_e": {"Tl": 0.89, "Cd": 1.49, "Mn": 1.66, "F": -0.81}, "mean_basin_volumes_Å3": {"Tl": 27.6, "Cd": 13.5, "Mn": 9.5, "F": 14.2}}, "ground_state": {"method": "r²SCAN+U", "program": "our DFT code", "energy_above_hull_meV_per_atom": 3, "magnetic_order": "antiferromagnetic"}, "notes_on_the_results": {"notes": ["The remaining notes are on the crystal's structure and ground state.", "The ground state's band edges weren't searched for again with spin–orbit coupling, so its gap with that may be too wide."]}, "run_times": {"this_property": ["Our DFT code, r²SCAN+U single point with Bader charges (30 atoms, 72 k-points, spin-polarised): 35 s on 16 vCPUs (Intel Xeon)."]}}